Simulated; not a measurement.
{"material": "amorphous C₄₅Si₂₆H₂₂N₇ at 2.226 g/cm³", "family": "covalent amorphous films", "design": {"base": "C", "second": "Si", "second_percent": 26, "third": "N", "third_percent": 7, "fourth": "H", "fourth_percent": 22, "packing": 86}, "nominal_atomic_percent": {"C": 45.0, "H": 22.0, "N": 7.0, "Si": 26.0}, "method": "One cell of this glass, which learned potentials quenched from the melt and DFT then relaxed. One cell's values scatter about the glass's. Springs hindered gas molecules from forming while it was hot, and where there is Si they also hinder any O from bonding to C or H. The density is an input. So fast a quench leaves far more dangling bonds than a real film has, and the composition may really crystallise or unmix. VASP then calculated the cells in r²SCAN+rVV10 at one k-point, without spin. A cell counts as relaxed if no force is over 0.15 eV/Å. A learned potential proposes how the ions follow a strain or a field, and directions in which it slides are pinned. That can leave one cell's modulus a fifth too high. The moduli are Voigt's averages, an upper bound. Neighbours are counted within 0.4 Å of the sum of their covalent radii but not across four-membered rings, and their means are over the atoms other than hydrogen. The mean bond length averages each kind of bond's median, and leaves out bonds to hydrogen. The formation energy is from the elements' crystals and molecules, whose runs had their own cutoff and k-meshes, with no correction. The electrons' responses are plain r²SCAN's. The spectrum is of independent electrons on a finer mesh, with the empty bands raised by HSE06's shift. The index is at 633 nm, from ε∞ in a finite field, with that spectrum's dispersion. A defect's absorption can pull a cell's index below √ε∞.", "check_against_measurements": {"summary": "Against measurements on deposited films, at their measured densities, this method's mean error, and its root-mean-square error in a change, were: Young's modulus 15% high and 31% (9 cases, and 4 with no value); index 31% high and 76% (10 cases, and 7 with no value); dielectric constant κ 4% low and 23% (13 cases, and 1 with no value). Over amorphous materials of all sorts, they were 1% high and 2% for 50 bond lengths, and 1% high and 13% for 53 coordination numbers. The index did no better than predicting no change. No formation energy or thermal conductivity was compared.", "properties": {"Young's modulus": {"bar": "missed, with an error in a change of 31%, against a bar of 22% and 143% for predicting no change", "least_change_taken_as_resolved": "37%"}, "dielectric constant κ": {"bar": "missed, with an error in a change of 23%, against a bar of 15% and 40% for predicting no change", "least_change_taken_as_resolved": "27%"}, "mean bond length": {"bar": "missed, with an error in a change of 2.7% among films, against a bar of 2% and 22% for predicting no change", "least_change_taken_as_resolved": "4%"}, "mean coordination number": {"bar": "missed, with an error in a change of 13% (15% among films), against a bar of 10% and 69% for predicting no change", "least_change_taken_as_resolved": "17%"}}, "failed": {"refractive index": "an error in a change of 76%, against a bar of 3.5% and 18% for predicting no change"}}, "atoms_in_the_cell": {"C": 53, "H": 26, "N": 8, "Si": 30}, "density_g_per_cm3": 2.226, "youngs_modulus_gpa": 143.366, "mean_coordination": 3.571, "mean_bond_length_angstrom": 1.762, "formation_energy_ev_per_atom": 0.082, "pressure_gpa": 1.049, "bulk_modulus_gpa": 92.122, "shear_modulus_gpa": 57.78, "failures": [], "structure_from_the_learned_potential": {"cubic_cell_side_angstrom": 10.646, "positions_angstrom": {"C": [[4.475, 5.861, 10.427], [5.251, 9.942, 6.077], [0.786, 8.904, 4.18], [5.176, 0.092, 7.201], [4.762, 1.489, 7.004], [0.379, 6.753, 6.206], [3.975, 8.498, 8.601], [6.4, 1.136, 1.198], [8.766, 2.118, 9.615], [5.784, 8.55, 3.763], [4.46, 9.752, 2.369], [6.939, 10.047, 9.521], [0.632, 1.93, 7.553], [10.202, 8.652, 8.973], [1.531, 7.288, 10.001], [1.71, 5.308, 7.727], [8.992, 8.218, 5.535], [0.308, 7.811, 3.243], [2.606, 6.734, 3.014], [8.466, 5.263, 8.342], [4.604, 10.382, 4.883], [1.454, 2.19, 8.675], [5.952, 8.633, 6.192], [7.884, 7.903, 4.591], [3.342, 4.521, 5.329], [2.904, 3.033, 2.502], [0.573, 5.129, 0.311], [7.136, 7.042, 2.408], [9.975, 10.191, 8.816], [8.242, 7.543, 3.292], [1.028, 8.364, 9.298], [9.706, 6.939, 5.968], [5.389, 8.912, 1.53], [6.543, 8.25, 4.897], [4.107, 3.074, 1.479], [3.743, 3.736, 9.061], [10.452, 4.298, 6.623], [6.717, 1.787, 2.553], [5.179, 5.937, 7.312], [0.707, 5.418, 6.839], [1.506, 0.698, 0.433], [10.472, 2.898, 6.834], [4.273, 0.86, 9.747], [0.56, 6.429, 10.635], [1.627, 4.162, 0.05], [6.242, 3.342, 8.641], [2.281, 10.54, 1.406], [9.544, 7.819, 2.61], [9.804, 1.906, 10.435], [1.112, 6.778, 2.926], [4.798, 9.609, 3.701], [3.582, 0.066, 1.735], [6.08, 8.074, 2.513]], "H": [[2.618, 4.319, 6.108], [7.741, 4.324, 0.072], [8.554, 8.64, 6.446], [7.708, 6.026, 8.561], [9.594, 7.135, 1.768], [6.677, 8.657, 7.012], [2.963, 6.072, 2.218], [2.286, 2.152, 2.352], [9.407, 5.618, 8.777], [1.515, 9.584, 3.724], [5.214, 6.217, 0.502], [5.049, 3.269, 3.825], [2.248, 3.895, 2.379], [4.922, 8.419, 0.667], [9.519, 8.248, 9.725], [10.256, 6.917, 0.14], [9.382, 2.261, 2.162], [0.657, 5.922, 2.456], [6.165, 1.254, 3.342], [10.286, 4.749, 0.728], [1.782, 9.636, 1.752], [6.899, 1.711, 0.41], [3.022, 7.724, 2.788], [9.964, 8.091, 8.064], [2.45, 6.1, 7.772], [7.46, 6.84, 1.387]], "N": [[7.816, 1.401, 7.111], [8.568, 2.553, 4.618], [9.975, 0.332, 5.837], [1.521, 9.553, 6.851], [3.205, 7.499, 5.753], [6.29, 3.599, 5.734], [5.227, 5.861, 4.394], [9.054, 10.587, 3.309]], "Si": [[8.197, 0.497, 8.712], [1.573, 8.184, 5.766], [0.89, 2.432, 10.618], [8.898, 5.28, 6.469], [3.398, 7.22, 9.822], [3.836, 1.265, 5.434], [7.722, 4.085, 4.869], [6.444, 2.459, 7.005], [5.243, 10.077, 8.907], [8.495, 1.63, 3.158], [5.727, 3.429, 2.411], [2.292, 9.354, 8.385], [2.016, 3.919, 8.81], [4.577, 1.32, 0.845], [9.157, 1.822, 6.06], [4.689, 2.29, 8.711], [7.867, 3.745, 9.332], [3.489, 3.089, 4.243], [4.526, 7.565, 6.974], [9.849, 9.768, 4.672], [0.3, 0.123, 7.234], [6.504, 5.444, 3.312], [5.14, 4.895, 5.869], [9.042, 9.642, 1.8], [3.501, 6.228, 4.572], [2.449, 0.731, 9.423], [5.096, 4.919, 8.743], [10.376, 0.118, 10.632], [6.914, 10.024, 0.708], [3.531, 4.253, 0.157]]}}, "structure_relaxed_by_dft": {"cubic_cell_side_angstrom": 10.646, "positions_angstrom": {"C": [[4.484, 5.835, 10.408], [5.257, 9.947, 6.07], [0.781, 8.899, 4.184], [5.173, 0.08, 7.205], [4.749, 1.467, 7.025], [0.385, 6.761, 6.252], [3.961, 8.499, 8.586], [6.4, 1.127, 1.194], [8.755, 2.126, 9.607], [5.771, 8.547, 3.749], [4.444, 9.747, 2.375], [6.943, 10.029, 9.514], [0.631, 1.956, 7.573], [10.191, 8.665, 8.988], [1.5, 7.265, 9.969], [1.819, 5.272, 7.69], [8.982, 8.218, 5.56], [0.331, 7.8, 3.238], [2.669, 6.792, 2.973], [8.414, 5.282, 8.365], [4.606, 10.404, 4.884], [1.429, 2.182, 8.744], [5.97, 8.639, 6.177], [7.89, 7.882, 4.611], [3.368, 4.538, 5.269], [2.894, 3.053, 2.493], [0.556, 5.116, 0.304], [7.153, 7.071, 2.398], [9.984, 10.209, 8.829], [8.263, 7.517, 3.313], [1.021, 8.365, 9.285], [9.701, 6.947, 6.014], [5.356, 8.899, 1.513], [6.534, 8.226, 4.893], [4.102, 3.064, 1.472], [3.745, 3.713, 9.046], [10.438, 4.343, 6.714], [6.713, 1.782, 2.556], [5.178, 5.937, 7.326], [0.72, 5.436, 6.9], [1.509, 0.682, 0.458], [10.484, 2.914, 6.874], [4.257, 0.826, 9.754], [0.52, 6.409, 10.584], [1.626, 4.163, 0.058], [6.238, 3.334, 8.659], [2.263, 10.533, 1.446], [9.565, 7.779, 2.627], [9.783, 1.919, 10.464], [1.169, 6.81, 2.872], [4.794, 9.609, 3.699], [3.567, 0.072, 1.761], [6.057, 8.057, 2.5]], "H": [[2.615, 4.331, 6.028], [7.705, 4.292, 0.112], [8.545, 8.668, 6.465], [7.617, 6.014, 8.566], [9.607, 7.115, 1.763], [6.705, 8.659, 6.992], [3.057, 6.163, 2.158], [2.247, 2.184, 2.346], [9.335, 5.683, 8.816], [1.502, 9.605, 3.742], [5.174, 6.254, 0.504], [5.106, 3.224, 3.859], [2.254, 3.934, 2.369], [4.852, 8.416, 0.66], [9.517, 8.285, 9.769], [10.206, 6.895, 0.073], [9.401, 2.244, 2.171], [0.75, 5.975, 2.335], [6.133, 1.274, 3.355], [10.269, 4.722, 0.721], [1.762, 9.625, 1.794], [6.921, 1.692, 0.406], [3.072, 7.804, 2.8], [9.917, 8.094, 8.093], [2.678, 5.928, 7.584], [7.49, 6.864, 1.377]], "N": [[7.801, 1.402, 7.113], [8.569, 2.552, 4.622], [9.98, 0.339, 5.847], [1.543, 9.584, 6.841], [3.218, 7.521, 5.737], [6.293, 3.603, 5.751], [5.28, 5.892, 4.399], [9.031, 10.571, 3.326]], "Si": [[8.199, 0.514, 8.715], [1.572, 8.195, 5.772], [0.867, 2.432, 10.637], [8.881, 5.298, 6.509], [3.365, 7.155, 9.741], [3.777, 1.262, 5.45], [7.739, 4.084, 4.895], [6.425, 2.456, 7.02], [5.236, 10.053, 8.923], [8.492, 1.621, 3.162], [5.721, 3.42, 2.411], [2.286, 9.364, 8.39], [2.025, 3.907, 8.808], [4.568, 1.311, 0.844], [9.158, 1.831, 6.077], [4.686, 2.266, 8.733], [7.869, 3.744, 9.349], [3.544, 3.094, 4.205], [4.519, 7.566, 6.977], [9.84, 9.763, 4.69], [0.303, 0.139, 7.25], [6.52, 5.434, 3.295], [5.147, 4.904, 5.872], [9.051, 9.624, 1.812], [3.535, 6.261, 4.539], [2.433, 0.737, 9.452], [5.1, 4.894, 8.752], [10.381, 0.139, 10.629], [6.897, 10.004, 0.705], [3.526, 4.239, 0.142]]}}, "run_times": ["melt and quenches on learned NEPs in LAMMPS, and an anneal on PET-MAD-S 1.6, 6 runs (116 to 118 atoms): 5,197 to 6,045 s each on 4 vCPUs (AMD EPYC).", "r²SCAN+rVV10 relaxation in VASP, 6 runs (116 to 118 atoms): 348 to 1,263 s each on 16 vCPUs (AMD EPYC, Intel Xeon).", "r²SCAN response to a field in VASP, with no result, 2 runs: 54 to 85 s each on 16 vCPUs (AMD EPYC, Intel Xeon).", "r²SCAN+rVV10 elastic constants in VASP, 6 runs (116 to 118 atoms): 622 to 1,415 s each on 16 vCPUs (AMD EPYC, Intel Xeon).", "HSE06 levels in VASP, 4 runs (116 to 118 atoms): 76 to 223 s each on 16 vCPUs (AMD EPYC, Intel Xeon).", "r²SCAN optical spectrum in VASP, 4 runs (116 to 118 atoms): 444 to 744 s each on 16 vCPUs (AMD EPYC, Intel Xeon).", "r²SCAN response to a field in VASP, 2 runs (117 to 118 atoms): 1,592 to 2,150 s each on 16 vCPUs (AMD EPYC, Intel Xeon).", "r²SCAN response to a field in VASP (again, by damped steps, as the Born charges had missed their sum rule) (117 atoms): 6,638 s on 16 vCPUs (AMD EPYC).", "r²SCAN+rVV10 force constants in VASP, 2 runs (117 to 118 atoms): 566 to 916 s each on 16 vCPUs (AMD EPYC, Intel Xeon)."]}